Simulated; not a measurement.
{"what": "The passage of one Ti atom through graphene with a six-atom hole (one ring).", "series": ["Metals through graphene with a six-atom hole (one ring) (the metal changes)", "Ti through openings in graphene (the opening changes)", "Ti through sheets with a six-atom hole (one ring) (the sheet changes)"], "method": "Plane-wave PAW DFT in our DFT code, with a smooth cutoff about 390 eV, Gaussian smearing of 0.05 eV, a dipole correction and a search for lower electronic states at each minimum and top. Structures, and every value that names no other method, are from r²SCAN+rVV10 on a shifted 2×2 k-mesh, at its own lattice constant. The values of HSE06+rVV10, rev-vdW-DF2, RPBE are single points at those structures, and not their own minima or saddles. HSE06's rVV10 has our DFT code's own fitted damping. RPBE has no dispersion. Each value under energies includes the change that r²SCAN+rVV10 gave on a shifted 4×4 k-mesh. The periodic cell is neutral, with one guest, and the sheet free-standing, with no substrate, metal film or field. Energies are static, with no zero-point or thermal terms, and with collinear spin and no spin–orbit coupling.", "search": "The learned potential PET-MAD-S 1.6 proposed the structures: it dropped the atom on up to ten spots of each face (or of one, where they're alike) and put it at 16 random places in the sheet, all within 3.4 Å of the defect's middle. The minima and tops given here were then relaxed in r²SCAN+rVV10, with every atom free and the cell fixed, the tops by a climbing elastic band. The atom was also dropped into the widest channel in r²SCAN+rVV10 itself. The path is the lowest over all those hops, which may be joined through copies by symmetry. Hops that looked far lower than the highest weren't climbed. No path was tried on which the atom stays behind in place of one of the sheet's, so a lower route may exist. The landings and the path were chosen on the coarser k-mesh. In choosing the deepest minimum, one more within 0.15 eV of the lowest was also compared on the finer one.", "lab_check": "The barriers are unchecked, as we found no measured one for a metal's passage through a known opening. Against related measurements, mostly on supported sheets or bulk crystals, r²SCAN+rVV10 missed two of our marks. Taking a top under the free atom's energy plus 0.3 eV as passable, it gave 4 of 5 reported outcomes (3 of them inferred with DFT's help), but not the only one that was blocked, Au at bilayer silica. For K on graphene it gave a binding 46% (0.46 eV) stronger, and a height just over 7% lower, than those on graphite, against marks of 25% and 7%. It met our marks on 6 bond lengths in graphene's holes (1.2% off on average; 4 are EXAFS fits of N-doped carbon powders) and on adatoms' sites and magnetism (5 of 6 right, but not Co's site).", "known_errors": "The search can miss a lower path or minimum. A second one, with other random starts and twice the effort, moved 5 of 58 random cases' barriers by over 0.1 eV: one down by 0.4 eV (53%), and four up by 8 to 14%. Another learned potential led DFT to a barrier over 0.1 eV lower in 2 of 27 (by 4 to 5%), and to such a deeper minimum in 1 of 28 (by 7% of its binding). Cells about twice as large moved 10 barriers by 0.05 eV on average (1.5% of their mean, but 45% of the smallest), and their binding energies by up to 7%, though the cases that depend most on the k-mesh weren't among them. In 4 cases VASP, on the same structures, differed by up to 0.02 eV in the barrier (at most 8%) and up to 0.13 eV in the binding energy (29% of that one).", "definitions": "A minimum counts if the guest has pulled none of the sheet's atoms from its place and lies within 4.2 Å of the defect's axis, or else only where no other was found. A landing is the lowest such one that an atom dropped from that side relaxed into, which can lie within the sheet, or at which the proposed paths stopped at over 0.5 Å from the middle on that side, if the way from there has the same top. A barrier is the path's top over that landing, so it leaves out the energy to get away again afterwards. The binding energy is the free atom's and the empty sheet's, less that of the deepest minimum that counts, which needn't lie on the path. A height is over the sheet's middle plane, as that lies about the atom. The solid metal is hcp Ti.", "empty_sheet": {"cell": "C66", "unstrained_lattice_constant_A": 2.455, "faces_are_alike": true, "widest_straight_channel_radius_to_the_nuclei_A": 2.92, "buckling_A": 0.0, "cell_moment_muB": {"r²SCAN+rVV10": 0.0, "HSE06+rVV10": 0.0, "rev-vdW-DF2": 0.0, "RPBE": 0.0}, "work_function_of_the_upper_face_eV": 4.36, "about": "This is the lowest form that was found from starts near the plain cut. One whose atoms have hopped to other sites could be lower.", "largest_move_as_the_opening_relaxed_A": 0.09}, "free_atom_moment_muB": {"r²SCAN+rVV10": 4.0, "HSE06+rVV10": 2.0, "rev-vdW-DF2": 3.47, "RPBE": 3.67}, "outcome": "From above the atom relaxes as far as it does from below, so no barrier was found on the way in. What holds it back is the depth of its minimum. In r²SCAN+rVV10 the opening holds the atom 6.5 eV more tightly than the perfect sheet does, so getting away costs more than passing.", "energies": {"barrier_from_above_eV": {"r²SCAN+rVV10": 0.0}, "binding_energy_eV": {"r²SCAN+rVV10": 8.03, "HSE06+rVV10": 8.17, "rev-vdW-DF2": 9.16, "RPBE": 8.56}, "deepest_minimum_over_the_solid_metal_eV": {"r²SCAN+rVV10": -3.15}, "deepest_minimum_over_an_adatom_on_the_perfect_sheet_eV": {"r²SCAN+rVV10": -6.53, "HSE06+rVV10": -6.83, "rev-vdW-DF2": -7.4, "RPBE": -7.43}}, "agreement": {"binding_energy": "The 4 functionals span 1.13 eV (14% of r²SCAN+rVV10's value), and agree on the sign."}, "landing_from_above": {"height_A": 0.0, "nearest_neighbours_A": {"C": [2.23, 2.23]}, "guest_hirshfeld_moment_muB": 1.16, "guest_bader_charge_e": 1.62, "largest_move_of_a_sheet_atom_A": 0.2, "cell_moment_muB": {"r²SCAN+rVV10": 1.04, "HSE06+rVV10": 1.0, "rev-vdW-DF2": 0.93, "RPBE": 0.02}, "work_function_of_the_upper_face_eV": 4.94}, "structures": {"about": "Cartesian positions in Å, from r²SCAN+rVV10, of the guest and of 24 of the sheet's atoms about its way.", "cell": [[14.728, 0.0, 0.0], [-7.364, 12.755, 0.0], [0.0, 0.0, 14.0]], "empty": ["C -1.22 3.55 0.00", "C 0.00 2.92 0.00", "C 2.46 -2.83 0.00", "C 3.69 -3.55 0.00", "C 2.53 -1.46 0.00", "C 2.53 1.46 0.00", "C 3.68 0.71 0.00", "C 1.22 3.55 0.00", "C 2.46 2.83 0.00", "C 3.68 -0.71 0.00", "C -3.69 -3.55 0.00", "C -4.92 -1.42 0.00", "C -4.92 1.42 0.00", "C -3.68 0.71 0.00", "C -1.23 -4.97 0.00", "C -2.46 -2.83 0.00", "C -1.22 -3.55 0.00", "C -3.68 -0.71 0.00", "C -2.53 -1.46 0.00", "C -2.53 1.46 0.00", "C -2.46 2.83 0.00", "C 1.23 -4.97 0.00", "C 0.00 -2.92 0.00", "C 1.22 -3.55 0.00"], "landing_from_above": ["Ti -0.34 -0.58 0.00", "C -1.22 3.53 0.00", "C 0.01 2.91 0.00", "C 2.41 -2.78 0.00", "C 3.65 -3.52 0.00", "C 2.35 -1.37 0.00", "C 2.52 1.46 0.00", "C 3.67 0.71 0.00", "C 1.23 3.55 0.00", "C 2.46 2.84 0.00", "C 3.62 -0.72 0.00", "C -3.69 -3.55 0.00", "C -4.88 -1.43 0.00", "C -4.87 1.40 0.00", "C -3.61 0.70 0.00", "C -1.23 -4.97 0.00", "C -2.47 -2.84 0.00", "C -1.22 -3.55 0.00", "C -3.63 -0.74 0.00", "C -2.39 -1.44 0.00", "C -2.36 1.35 0.00", "C -2.43 2.77 0.00", "C 1.21 -4.94 0.00", "C -0.05 -2.79 0.00", "C 1.17 -3.51 0.00"]}, "run_times": ["relaxation with r²SCAN+rVV10 in our DFT code (2 atoms): 4 s on 8 vCPUs (AMD EPYC).", "starting structures, relaxed by the learned potential PET-MAD-S 1.6 (66 atoms): 50 s on 4 vCPUs (AMD EPYC).", "r²SCAN+rVV10 relaxations in our DFT code, with searches for lower electronic states, 23 runs (66 to 67 atoms): 113 to 609 s each on 16 vCPUs (AMD EPYC, Intel Xeon).", "a search for resting places and paths, by the learned potential PET-MAD-S 1.6 (67 atoms): 161 s on 8 vCPUs (AMD EPYC).", "single points in our DFT code, with searches for lower electronic states, by r²SCAN+rVV10, rev-vdW-DF2, RPBE, 4 runs (1 to 67 atoms): 382 to 1,037 s each on 16 vCPUs (AMD EPYC, AMD EPYC 9755).", "HSE06+rVV10 single point in our DFT code, started from r²SCAN+rVV10's, with searches for lower electronic states, 3 runs (1 to 67 atoms): 14 to 41 s each on one H200.", "r²SCAN+rVV10 single points of the free atom in our DFT code, from 2 starts of its spin, with searches for lower electronic states (1 atoms): 82 s on 8 vCPUs (AMD EPYC 9755).", "rev-vdW-DF2 single points of the free atom in our DFT code, from 2 starts of its spin, with searches for lower electronic states (1 atoms): 89 s on 8 vCPUs (AMD EPYC 9755).", "RPBE single points of the free atom in our DFT code, from 2 starts of its spin, with searches for lower electronic states (1 atoms): 141 s on 8 vCPUs (AMD EPYC 9755).", "HSE06+rVV10 single points of the free atom in our DFT code, from 2 starts of its spin, with searches for lower electronic states (1 atoms): 354 s on 8 vCPUs (AMD EPYC 9755).", "r²SCAN+rVV10 relaxation of the solid metal in our DFT code (2 atoms): 17 s on 8 vCPUs (AMD EPYC)."]}